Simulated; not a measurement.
{"series": "Gases splitting across Si–O in amorphous TiSi₂O₆", "what_changes": "the gas", "about": "These values are gathered from the members' own records, and the series may have further members that aren't given here. A pair of members is compared in the methods that have both. The methods disagree on it if two put it in opposite orders, each by more than any stated margin, and it's otherwise too close to tell if one is within that margin. Signs are counted likewise. A percentage is null where the mean size is within the margin. Agreement between methods doesn't show that they're right.", "quantities": [{"quantity": "the lowest top over the free gas, in eV", "methods_and_checks": ["Plane-wave PAW DFT in VASP 6.6.1, at Γ, in periodic amorphous cells with no surface, which a learned potential quenched or annealed and DFT relaxed. The learned potential PET-MAD searched the bonds, and r²SCAN+rVV10 repeated a few. The other methods are single points at its structures. A molecule H–Y splits across a bond M–X, to give M–Y and X–H. It reacts, with no second one to help it, and energies have no zero-point term. A top is a path's highest saddle, and its barrier counts from the lowest minimum found before it, inside the film. A lowest value is among the few bonds that DFT repeated, and a typical one is a mean over about three near the potential's median. Energies over the free gas include the strain of making room in a cell of fixed volume, which a surface would spare, and which can outweigh the bonds' own energies in a dense film or for a large molecule. At a metal, Y usually ends among several cations, of which M is only one and needn't be the nearest, so a film's different bonds can give much the same products. In a silicate X may have no second Si, so that the reaction there cuts no bridge between two Si. These reactions missed our thin check against measurements: the lowest energies of reaction were about 1.1 eV (530%) too low, the measured ones lay between our lowest and typical ones, and one of three orders was wrong. In small molecules all four functionals put such tops about 0.2 eV (15%) under CCSD(T)'s, so their agreement doesn't bound the error. A typical value is also unsure by about 0.2 eV (11 to 27%), from the choice of bonds. In films with a metal, a harder search moved values by up to 0.4 eV (about half their size), and a large molecule's typical ones by far more."], "members": [{"member": "NH₃", "r²SCAN+rVV10": -0.18, "r²SCAN": 0.06, "rev-vdW-DF2": -0.13, "PBE0-D3(BJ)": -0.18}, {"member": "H₂O", "note": "M and X stay bonded.", "r²SCAN+rVV10": -0.18, "r²SCAN": 0.04, "rev-vdW-DF2": -0.13, "PBE0-D3(BJ)": -0.02}], "agreement": {"margin": 0.1, "all methods": {"on_each_member's_sign": {"agree": 0, "disagree": 0, "too_close_to_tell": 2}, "on_each_pair's_order": {"agree": 0, "disagree": 0, "too_close_to_tell": 1}}, "r²SCAN against r²SCAN+rVV10": {"on_each_member's_sign": {"agree": 0, "disagree": 0, "too_close_to_tell": 2}, "on_each_pair's_order": {"agree": 0, "disagree": 0, "too_close_to_tell": 1}, "mean_difference": 0.23, "mean_absolute_difference_as_percent_of_the_mean_size": 127.8, "mean_absolute_difference_in_changes_between_members_as_percent_of_their_mean_size": null}, "rev-vdW-DF2 against r²SCAN+rVV10": {"on_each_member's_sign": {"agree": 2, "disagree": 0}, "on_each_pair's_order": {"agree": 0, "disagree": 0, "too_close_to_tell": 1}, "mean_difference": 0.05, "mean_absolute_difference_as_percent_of_the_mean_size": 27.8, "mean_absolute_difference_in_changes_between_members_as_percent_of_their_mean_size": null}, "PBE0-D3(BJ) against r²SCAN+rVV10": {"on_each_member's_sign": {"agree": 1, "disagree": 0, "too_close_to_tell": 1}, "on_each_pair's_order": {"agree": 0, "disagree": 0, "too_close_to_tell": 1}, "mean_difference": 0.08, "mean_absolute_difference_as_percent_of_the_mean_size": 44.4, "mean_absolute_difference_in_changes_between_members_as_percent_of_their_mean_size": null}}}, {"quantity": "the barrier at the bond with the lowest top, in eV", "methods_and_checks": ["Plane-wave PAW DFT in VASP 6.6.1, at Γ, in periodic amorphous cells with no surface, which a learned potential quenched or annealed and DFT relaxed. The learned potential PET-MAD searched the bonds, and r²SCAN+rVV10 repeated a few. The other methods are single points at its structures. A molecule H–Y splits across a bond M–X, to give M–Y and X–H. It reacts, with no second one to help it, and energies have no zero-point term. A top is a path's highest saddle, and its barrier counts from the lowest minimum found before it, inside the film. A lowest value is among the few bonds that DFT repeated, and a typical one is a mean over about three near the potential's median. Energies over the free gas include the strain of making room in a cell of fixed volume, which a surface would spare, and which can outweigh the bonds' own energies in a dense film or for a large molecule. At a metal, Y usually ends among several cations, of which M is only one and needn't be the nearest, so a film's different bonds can give much the same products. In a silicate X may have no second Si, so that the reaction there cuts no bridge between two Si. These reactions missed our thin check against measurements: the lowest energies of reaction were about 1.1 eV (530%) too low, the measured ones lay between our lowest and typical ones, and one of three orders was wrong. In small molecules all four functionals put such tops about 0.2 eV (15%) under CCSD(T)'s, so their agreement doesn't bound the error. A typical value is also unsure by about 0.2 eV (11 to 27%), from the choice of bonds. In films with a metal, a harder search moved values by up to 0.4 eV (about half their size), and a large molecule's typical ones by far more."], "members": [{"member": "NH₃", "r²SCAN+rVV10": 1.08, "r²SCAN": 1.08, "rev-vdW-DF2": 1.05, "PBE0-D3(BJ)": 0.92}, {"member": "H₂O", "note": "M and X stay bonded.", "r²SCAN+rVV10": 0.96, "r²SCAN": 0.94, "rev-vdW-DF2": 0.8, "PBE0-D3(BJ)": 0.99}], "agreement": {"margin": 0.1, "all methods": {"on_each_member's_sign": {"agree": 2, "disagree": 0}, "on_each_pair's_order": {"agree": 0, "disagree": 0, "too_close_to_tell": 1}}, "r²SCAN against r²SCAN+rVV10": {"on_each_member's_sign": {"agree": 2, "disagree": 0}, "on_each_pair's_order": {"agree": 1, "disagree": 0}, "mean_difference": -0.01, "mean_absolute_difference_as_percent_of_the_mean_size": 1.0, "mean_absolute_difference_in_changes_between_members_as_percent_of_their_mean_size": 16.7}, "rev-vdW-DF2 against r²SCAN+rVV10": {"on_each_member's_sign": {"agree": 2, "disagree": 0}, "on_each_pair's_order": {"agree": 1, "disagree": 0}, "mean_difference": -0.095, "mean_absolute_difference_as_percent_of_the_mean_size": 9.3, "mean_absolute_difference_in_changes_between_members_as_percent_of_their_mean_size": 108.3}, "PBE0-D3(BJ) against r²SCAN+rVV10": {"on_each_member's_sign": {"agree": 2, "disagree": 0}, "on_each_pair's_order": {"agree": 0, "disagree": 0, "too_close_to_tell": 1}, "mean_difference": -0.065, "mean_absolute_difference_as_percent_of_the_mean_size": 9.3, "mean_absolute_difference_in_changes_between_members_as_percent_of_their_mean_size": 158.3}}}, {"quantity": "the lowest energy of reaction, in eV", "methods_and_checks": ["Plane-wave PAW DFT in VASP 6.6.1, at Γ, in periodic amorphous cells with no surface, which a learned potential quenched or annealed and DFT relaxed. The learned potential PET-MAD searched the bonds, and r²SCAN+rVV10 repeated a few. The other methods are single points at its structures. A molecule H–Y splits across a bond M–X, to give M–Y and X–H. It reacts, with no second one to help it, and energies have no zero-point term. A top is a path's highest saddle, and its barrier counts from the lowest minimum found before it, inside the film. A lowest value is among the few bonds that DFT repeated, and a typical one is a mean over about three near the potential's median. Energies over the free gas include the strain of making room in a cell of fixed volume, which a surface would spare, and which can outweigh the bonds' own energies in a dense film or for a large molecule. At a metal, Y usually ends among several cations, of which M is only one and needn't be the nearest, so a film's different bonds can give much the same products. In a silicate X may have no second Si, so that the reaction there cuts no bridge between two Si. These reactions missed our thin check against measurements: the lowest energies of reaction were about 1.1 eV (530%) too low, the measured ones lay between our lowest and typical ones, and one of three orders was wrong. In small molecules all four functionals put such tops about 0.2 eV (15%) under CCSD(T)'s, so their agreement doesn't bound the error. A typical value is also unsure by about 0.2 eV (11 to 27%), from the choice of bonds. In films with a metal, a harder search moved values by up to 0.4 eV (about half their size), and a large molecule's typical ones by far more."], "members": [{"member": "NH₃", "note": "With the gas taken from the path's start, the film relaxes to a form 0.24 eV over its first, so energies over the bare film may be too high by as much, and the barrier off by as much.", "r²SCAN+rVV10": -0.82, "r²SCAN": -0.53, "rev-vdW-DF2": -0.55, "PBE0-D3(BJ)": -0.81}, {"member": "H₂O", "r²SCAN+rVV10": -1.13, "r²SCAN": -0.94, "rev-vdW-DF2": -0.91, "PBE0-D3(BJ)": -1.14}], "agreement": {"margin": 0.1, "all methods": {"on_each_member's_sign": {"agree": 2, "disagree": 0}, "on_each_pair's_order": {"agree": 1, "disagree": 0}}, "r²SCAN against r²SCAN+rVV10": {"on_each_member's_sign": {"agree": 2, "disagree": 0}, "on_each_pair's_order": {"agree": 1, "disagree": 0}, "mean_difference": 0.24, "mean_absolute_difference_as_percent_of_the_mean_size": 24.6, "mean_absolute_difference_in_changes_between_members_as_percent_of_their_mean_size": 32.3}, "rev-vdW-DF2 against r²SCAN+rVV10": {"on_each_member's_sign": {"agree": 2, "disagree": 0}, "on_each_pair's_order": {"agree": 1, "disagree": 0}, "mean_difference": 0.245, "mean_absolute_difference_as_percent_of_the_mean_size": 25.1, "mean_absolute_difference_in_changes_between_members_as_percent_of_their_mean_size": 16.1}, "PBE0-D3(BJ) against r²SCAN+rVV10": {"on_each_member's_sign": {"agree": 2, "disagree": 0}, "on_each_pair's_order": {"agree": 1, "disagree": 0}, "mean_difference": 0.0, "mean_absolute_difference_as_percent_of_the_mean_size": 1.0, "mean_absolute_difference_in_changes_between_members_as_percent_of_their_mean_size": 6.5}}}, {"quantity": "a typical top over the free gas, in eV", "methods_and_checks": ["Plane-wave PAW DFT in VASP 6.6.1, at Γ, in periodic amorphous cells with no surface, which a learned potential quenched or annealed and DFT relaxed. The learned potential PET-MAD searched the bonds, and r²SCAN+rVV10 repeated a few. The other methods are single points at its structures. A molecule H–Y splits across a bond M–X, to give M–Y and X–H. It reacts, with no second one to help it, and energies have no zero-point term. A top is a path's highest saddle, and its barrier counts from the lowest minimum found before it, inside the film. A lowest value is among the few bonds that DFT repeated, and a typical one is a mean over about three near the potential's median. Energies over the free gas include the strain of making room in a cell of fixed volume, which a surface would spare, and which can outweigh the bonds' own energies in a dense film or for a large molecule. At a metal, Y usually ends among several cations, of which M is only one and needn't be the nearest, so a film's different bonds can give much the same products. In a silicate X may have no second Si, so that the reaction there cuts no bridge between two Si. These reactions missed our thin check against measurements: the lowest energies of reaction were about 1.1 eV (530%) too low, the measured ones lay between our lowest and typical ones, and one of three orders was wrong. In small molecules all four functionals put such tops about 0.2 eV (15%) under CCSD(T)'s, so their agreement doesn't bound the error. A typical value is also unsure by about 0.2 eV (11 to 27%), from the choice of bonds. In films with a metal, a harder search moved values by up to 0.4 eV (about half their size), and a large molecule's typical ones by far more."], "members": [{"member": "NH₃", "note": "It's over 3 bonds. M and X stay bonded at 2 of them. A doubt at one of them: With the gas taken from the path's start, the film relaxes to a form 0.55 eV over its first, so energies over the bare film may be too high by as much, and the barrier off by as much.", "r²SCAN+rVV10": 1.72, "r²SCAN": 2.02, "rev-vdW-DF2": 1.72, "PBE0-D3(BJ)": 1.83}, {"member": "H₂O", "note": "It's over 3 bonds. M and X stay bonded at 2 of them. A doubt at one of them: The path's own end is only 0.19 eV under its top, so the way on to the products' lowest form may pass higher.", "r²SCAN+rVV10": 1.06, "r²SCAN": 1.28, "rev-vdW-DF2": 1.08, "PBE0-D3(BJ)": 1.2}], "agreement": {"margin": 0.1, "all methods": {"on_each_member's_sign": {"agree": 2, "disagree": 0}, "on_each_pair's_order": {"agree": 1, "disagree": 0}}, "r²SCAN against r²SCAN+rVV10": {"on_each_member's_sign": {"agree": 2, "disagree": 0}, "on_each_pair's_order": {"agree": 1, "disagree": 0}, "mean_difference": 0.26, "mean_absolute_difference_as_percent_of_the_mean_size": 18.7, "mean_absolute_difference_in_changes_between_members_as_percent_of_their_mean_size": 12.1}, "rev-vdW-DF2 against r²SCAN+rVV10": {"on_each_member's_sign": {"agree": 2, "disagree": 0}, "on_each_pair's_order": {"agree": 1, "disagree": 0}, "mean_difference": 0.01, "mean_absolute_difference_as_percent_of_the_mean_size": 0.7, "mean_absolute_difference_in_changes_between_members_as_percent_of_their_mean_size": 3.0}, "PBE0-D3(BJ) against r²SCAN+rVV10": {"on_each_member's_sign": {"agree": 2, "disagree": 0}, "on_each_pair's_order": {"agree": 1, "disagree": 0}, "mean_difference": 0.125, "mean_absolute_difference_as_percent_of_the_mean_size": 9.0, "mean_absolute_difference_in_changes_between_members_as_percent_of_their_mean_size": 4.5}}}, {"quantity": "a typical barrier, in eV", "methods_and_checks": ["Plane-wave PAW DFT in VASP 6.6.1, at Γ, in periodic amorphous cells with no surface, which a learned potential quenched or annealed and DFT relaxed. The learned potential PET-MAD searched the bonds, and r²SCAN+rVV10 repeated a few. The other methods are single points at its structures. A molecule H–Y splits across a bond M–X, to give M–Y and X–H. It reacts, with no second one to help it, and energies have no zero-point term. A top is a path's highest saddle, and its barrier counts from the lowest minimum found before it, inside the film. A lowest value is among the few bonds that DFT repeated, and a typical one is a mean over about three near the potential's median. Energies over the free gas include the strain of making room in a cell of fixed volume, which a surface would spare, and which can outweigh the bonds' own energies in a dense film or for a large molecule. At a metal, Y usually ends among several cations, of which M is only one and needn't be the nearest, so a film's different bonds can give much the same products. In a silicate X may have no second Si, so that the reaction there cuts no bridge between two Si. These reactions missed our thin check against measurements: the lowest energies of reaction were about 1.1 eV (530%) too low, the measured ones lay between our lowest and typical ones, and one of three orders was wrong. In small molecules all four functionals put such tops about 0.2 eV (15%) under CCSD(T)'s, so their agreement doesn't bound the error. A typical value is also unsure by about 0.2 eV (11 to 27%), from the choice of bonds. In films with a metal, a harder search moved values by up to 0.4 eV (about half their size), and a large molecule's typical ones by far more."], "members": [{"member": "NH₃", "note": "It's over 3 bonds. M and X stay bonded at 2 of them. A doubt at one of them: With the gas taken from the path's start, the film relaxes to a form 0.55 eV over its first, so energies over the bare film may be too high by as much, and the barrier off by as much.", "r²SCAN+rVV10": 2.42, "r²SCAN": 2.44, "rev-vdW-DF2": 2.26, "PBE0-D3(BJ)": 2.48}, {"member": "H₂O", "note": "It's over 3 bonds. M and X stay bonded at 2 of them. A doubt at one of them: The path's own end is only 0.19 eV under its top, so the way on to the products' lowest form may pass higher.", "r²SCAN+rVV10": 1.75, "r²SCAN": 1.76, "rev-vdW-DF2": 1.63, "PBE0-D3(BJ)": 1.78}], "agreement": {"margin": 0.1, "all methods": {"on_each_member's_sign": {"agree": 2, "disagree": 0}, "on_each_pair's_order": {"agree": 1, "disagree": 0}}, "r²SCAN against r²SCAN+rVV10": {"on_each_member's_sign": {"agree": 2, "disagree": 0}, "on_each_pair's_order": {"agree": 1, "disagree": 0}, "mean_difference": 0.015, "mean_absolute_difference_as_percent_of_the_mean_size": 0.7, "mean_absolute_difference_in_changes_between_members_as_percent_of_their_mean_size": 1.5}, "rev-vdW-DF2 against r²SCAN+rVV10": {"on_each_member's_sign": {"agree": 2, "disagree": 0}, "on_each_pair's_order": {"agree": 1, "disagree": 0}, "mean_difference": -0.14, "mean_absolute_difference_as_percent_of_the_mean_size": 6.7, "mean_absolute_difference_in_changes_between_members_as_percent_of_their_mean_size": 6.0}, "PBE0-D3(BJ) against r²SCAN+rVV10": {"on_each_member's_sign": {"agree": 2, "disagree": 0}, "on_each_pair's_order": {"agree": 1, "disagree": 0}, "mean_difference": 0.045, "mean_absolute_difference_as_percent_of_the_mean_size": 2.2, "mean_absolute_difference_in_changes_between_members_as_percent_of_their_mean_size": 4.5}}}, {"quantity": "a typical energy of reaction, in eV", "methods_and_checks": ["Plane-wave PAW DFT in VASP 6.6.1, at Γ, in periodic amorphous cells with no surface, which a learned potential quenched or annealed and DFT relaxed. The learned potential PET-MAD searched the bonds, and r²SCAN+rVV10 repeated a few. The other methods are single points at its structures. A molecule H–Y splits across a bond M–X, to give M–Y and X–H. It reacts, with no second one to help it, and energies have no zero-point term. A top is a path's highest saddle, and its barrier counts from the lowest minimum found before it, inside the film. A lowest value is among the few bonds that DFT repeated, and a typical one is a mean over about three near the potential's median. Energies over the free gas include the strain of making room in a cell of fixed volume, which a surface would spare, and which can outweigh the bonds' own energies in a dense film or for a large molecule. At a metal, Y usually ends among several cations, of which M is only one and needn't be the nearest, so a film's different bonds can give much the same products. In a silicate X may have no second Si, so that the reaction there cuts no bridge between two Si. These reactions missed our thin check against measurements: the lowest energies of reaction were about 1.1 eV (530%) too low, the measured ones lay between our lowest and typical ones, and one of three orders was wrong. In small molecules all four functionals put such tops about 0.2 eV (15%) under CCSD(T)'s, so their agreement doesn't bound the error. A typical value is also unsure by about 0.2 eV (11 to 27%), from the choice of bonds. In films with a metal, a harder search moved values by up to 0.4 eV (about half their size), and a large molecule's typical ones by far more."], "members": [{"member": "NH₃", "note": "It's over 3 bonds. M and X stay bonded at 2 of them. A doubt at one of them: With the gas taken from the path's start, the film relaxes to a form 0.55 eV over its first, so energies over the bare film may be too high by as much, and the barrier off by as much.", "r²SCAN+rVV10": 0.68, "r²SCAN": 0.98, "rev-vdW-DF2": 0.7, "PBE0-D3(BJ)": 0.76}, {"member": "H₂O", "note": "It's over 3 bonds. M and X stay bonded at 2 of them.", "r²SCAN+rVV10": 0.07, "r²SCAN": 0.28, "rev-vdW-DF2": 0.12, "PBE0-D3(BJ)": 0.21}], "agreement": {"margin": 0.1, "all methods": {"on_each_member's_sign": {"agree": 1, "disagree": 0, "too_close_to_tell": 1}, "on_each_pair's_order": {"agree": 1, "disagree": 0}}, "r²SCAN against r²SCAN+rVV10": {"on_each_member's_sign": {"agree": 1, "disagree": 0, "too_close_to_tell": 1}, "on_each_pair's_order": {"agree": 1, "disagree": 0}, "mean_difference": 0.255, "mean_absolute_difference_as_percent_of_the_mean_size": 68.0, "mean_absolute_difference_in_changes_between_members_as_percent_of_their_mean_size": 14.8}, "rev-vdW-DF2 against r²SCAN+rVV10": {"on_each_member's_sign": {"agree": 1, "disagree": 0, "too_close_to_tell": 1}, "on_each_pair's_order": {"agree": 1, "disagree": 0}, "mean_difference": 0.035, "mean_absolute_difference_as_percent_of_the_mean_size": 9.3, "mean_absolute_difference_in_changes_between_members_as_percent_of_their_mean_size": 4.9}, "PBE0-D3(BJ) against r²SCAN+rVV10": {"on_each_member's_sign": {"agree": 1, "disagree": 0, "too_close_to_tell": 1}, "on_each_pair's_order": {"agree": 1, "disagree": 0}, "mean_difference": 0.11, "mean_absolute_difference_as_percent_of_the_mean_size": 29.3, "mean_absolute_difference_in_changes_between_members_as_percent_of_their_mean_size": 9.8}}}]}